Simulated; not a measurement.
{"formula": "TlPdSe", "space_group": "C2/m", "property": "Bader charges", "method": {"name": "r²SCAN+rVV10, with Bader's analysis of the density", "program": "our DFT code", "known_error": "In our tests on over 100 crystals, our DFT code's and VASP's mean charges of an element differed by 0.01 e in the median, and by about 0.3 e at most, in perchlorates, where our DFT code's match a calculation with all the electrons."}, "notes": ["Sites are numbered by element in the order of the structure's list, and are given only where an element's atoms differ by 0.05 e or more.", "A Bader charge is not an oxidation state: in a salt it's usually smaller, and in an alloy it also counts how the atoms share the space.", "Our own script averages the atoms' charges, and gives any maximum of the density on a bond between two like atoms of a non-metal or metalloid to those atoms.", "Electrons between the atoms, as in an electride, count as an atom's unless the density has a maximum there.", "The values leave out spin–orbit coupling."], "values": {"mean_charges_e": {"Tl": 0.42, "Pd": -0.01, "Se": -0.41}, "charges_of_unlike_sites_e": {"Pd1": 0.11, "Pd2": -0.13}, "mean_basin_volumes_Å3": {"Tl": 27.4, "Pd": 18.1, "Se": 26.5}}, "structure": {"cell": {"a": 13.131, "b": 3.699, "c": 5.933, "beta": 87.47}, "sites": [["Tl", "4i", 0.1552, 0, 0.6401], ["Pd", "2a", 0, 0, 0], ["Pd", "2d", 0, 0.5, 0.5], ["Se", "4i", 0.3943, 0, 0.8533]], "relaxed_in": "r²SCAN+rVV10", "starting_structure": "a calculated one from the Alexandria database"}, "ground_state": {"method": "r²SCAN+rVV10", "program": "our DFT code", "energy_above_hull_meV_per_atom": 37, "magnetic_order": "none"}, "notes_on_the_results": {"notes": ["The remaining notes are on the crystal's structure and ground state.", "Spin–orbit coupling takes the ground state's density of states at the Fermi level from 0.12 to 0.15 per eV per atom."]}, "run_times": {"this_property": ["Our DFT code, r²SCAN+rVV10 single point with Bader charges (6 atoms, 648 k-points): 14 s on 16 vCPUs (Intel Xeon)."]}}